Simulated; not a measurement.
{"formula": "V2ZnAl", "space_group": "P4/mmm", "property": "altermagnetism and spin splitting", "method": {"name": "r²SCAN", "program": "dft", "known_error": "Its classing of a given order agreed with a second analysis for all 137 antiferromagnets in our tests, so it is as sure as the calculated order and structure."}, "notes": ["In the calculated order, spins are opposed in all of the V–V pairs at 2.64 Å and in none at 3.74 Å. The real crystal's pattern can be another.", "The remaining notes are on the crystal's structure and ground state.", "r²SCAN can give a metal moments that are too large, or that the real one lacks, and can choose the wrong order.", "r²SCAN's large moments on V made several metals' volumes over 5% too large in our tests."], "values": {"is_altermagnet": false, "largest_spin_moment_within_a_sphere_μB": 1.66, "best_other_order_less_best_altermagnet_meV_per_magnetic_atom": -120}, "structure": {"cell": {"a": 3.736, "c": 4.069}, "sites": [["V", "2e", 0, 0.5, 0.5], ["Zn", "1a", 0, 0, 0], ["Al", "1c", 0.5, 0.5, 0]], "relaxed_in": "r²SCAN", "starting_structure": "a calculated one from the Alexandria database"}, "ground_state": {"method": "r²SCAN", "program": "dft", "energy_above_hull_meV_per_atom": 0, "magnetic_order": "antiferromagnetic"}, "notes_on_the_results": {"notes": ["It isn't an altermagnet, since a translation takes one spin's atoms to the other's, which makes the two spins' bands the same at every k-point. Of the orders that were searched, the best altermagnet lies 120 meV per V higher. That compares the best order of each sort on the structure and k-points of the search's rougher runs, and so leaves out what each gains by relaxing."]}}